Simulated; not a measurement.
{"formula": "Rb2GaWF6", "space_group": "Fm-3m", "property": "band gap", "method": {"name": "HSE06, without phonons or spin–orbit coupling", "program": "dft", "known_error": "In our one test on a magnet of a 4d or 5d metal HSE06's gap was about 2 eV wider than the measured one, and in 44 magnetic insulators of 3d metals it missed by 0.7 eV on average."}, "notes": ["Whether the gap is direct is judged in the zone of the magnetic cell, which is twice as large as the crystal's primitive cell and folds its bands.", "Excitations within a partly filled d shell can absorb light far below this gap.", "Spin–orbit coupling, which is left out, may change this gap.", "An atomic sphere holds only a third to three quarters of a 4d or 5d ion's spin.", "The remaining notes are on the crystal's structure and ground state.", "The gap in r²SCAN+U may be too narrow, but a U on Mo or W can also open a gap in a crystal that is really a metal.", "The magnetic orders were compared without spin–orbit coupling, which is strong on W, and can change which is lowest.", "r²SCAN+U can choose the wrong magnetic order, or give one to a crystal that really has none."], "caution": "The crystal's structure or ground state is in some doubt; see the notes after the results.", "values": {"band_gap_eV": 3.44, "gap_type": "indirect", "least_direct_gap_eV": 3.47, "band_gap_with_spin_orbit_eV": null, "sizes_of_the_largest_moments_within_atomic_spheres_μB": {"W": 1.49}}, "structure": {"cell": {"a": 9.032}, "sites": [["Rb", "8c", 0.25, 0.25, 0.25], ["Ga", "4a", 0, 0, 0], ["W", "4b", 0.5, 0.5, 0.5], ["F", "24e", 0.2705, 0, 0]], "relaxed_in": "r²SCAN+U (U = 3 eV on W)", "starting_structure": "a calculated one from the Alexandria database"}, "ground_state": {"method": "r²SCAN+U", "program": "dft", "energy_above_hull_meV_per_atom": 260, "band_gap_eV": 3.78, "band_gap_with_spin_orbit_eV": 3.63, "magnetic_order": "antiferromagnetic", "kind_of_order_is_decided_in_this_method": false}, "notes_on_the_results": {"notes": ["HSE06 with spin–orbit coupling isn't set up here for magnets. The change that the coupling makes in r²SCAN+U would leave a gap of 3.29 eV, but what it does to this partly filled shell there needn't hold in HSE06.", "The remaining notes are on the crystal's structure and ground state.", "The lowest calculated mixture of competing phases rests on the fitted energy of W, with which that metal's compounds are usually off by 0.1 eV for each of its atoms, and seldom by over 0.3. Alloys and other metal-rich compounds of W are left out in r²SCAN+U, and one of them might lower the mixture.", "The magnetic order is undecided, since the lowest states are too close to rank with confidence.", "The gap depends on the order: in r²SCAN+U and on the same k-points, another state, with a net moment of 3.0 μB per formula unit, has a gap that is 0.10 eV narrower."]}, "run_times": {"this_property": ["HSE06 single point with band energies (20 atoms, 16 k-points, bands at 6 k-points, spin-polarised): 58 s on 16 vCPUs (Intel Xeon).", "PBEsol+U single point (20 atoms, 16 k-points, spin-polarised): 10 s on 4 vCPUs (Intel Xeon).", "HSE06 single point (20 atoms, 16 k-points, spin-polarised): 21 s on 16 vCPUs (Intel Xeon).", "Together these used 22 vCPU-minutes."]}}